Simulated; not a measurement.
{"formula": "PuOSe", "space_group": "P4/nmm", "property": "relaxed structure and formation energy", "method": {"name": "r²SCAN", "program": "dft", "known_error": "On compounds of Pa to Cm in our tests, with or without rVV10, it missed over 50 measured formation enthalpies by 0.07 to 0.08 eV per atom and 147 volumes by 2.2% on average."}, "notes": ["One compound that might be among its lowest competing phases, Pu₃O₃Se₂ (structure by analogy, space group Pnma, with 32 atoms in its primitive cell), went uncalculated, so the energy above the hull may be too low.", "A learned potential took the relaxation's first steps, and DFT finished it. No distortion of lower symmetry was looked for, except any that an order of spins or orbitals brings, so the crystal may be unstable against one.", "The values with spin–orbit coupling rest on a further run, with no atom moved and the spins started along c. All the others leave it out. With Pa to Cm we haven't tested the coupling's effect on the formation energy against measurement, and it can differ much between functionals and between programs.", "The hull is built from a list of measured and predicted phases of these elements, in the same method. Most of those were relaxed by a learned potential and then loosely by DFT, which in a few left the potential's cell as it was.", "In our tests the cohesive energies of Th to Cm missed by up to 1 eV per atom.", "The density takes Pu's mass number as 244.", "Our list of phases has no other structure of this formula, so none was compared.", "A partly filled 5f shell has several states in r²SCAN, and a calculation can end in one that is up to 0.1 eV per atom above the lowest, with another gap and another ranking of the magnetic orders.", "The moments on plutonium are the spins alone, without the orbital moment, which opposes the spin and is usually as large or larger. The real moments on plutonium, and their order, may be quite different, or they may vanish.", "Plutonium has no stable isotope, so this crystal is radioactive.", "r²SCAN can choose the wrong magnetic order, or give one to a crystal that really has none."], "caution": "Some of these results are doubtful; see the notes after them.", "values": {"formation_energy_eV_per_atom": -2.662, "energy_above_hull_meV_per_atom": 0, "cohesive_energy_eV_per_atom": 5.53, "band_gap_eV": 0.06, "gap_is_direct": false, "least_direct_gap_eV": 0.35, "density_g_per_cm3": 10.67, "volume_Å3_per_atom": 17.58, "magnetic_order": "antiferromagnetic", "kind_of_order_is_decided_in_this_method": false, "net_moment_μB_per_formula_unit": 0.0, "formation_energy_with_spin_orbit_eV_per_atom": -2.685, "band_gap_with_spin_orbit_eV": 0.0, "dimensions_of_bonding": 3, "is_polar": false, "nearest_neighbours_Å": {"Pu–O": 2.33, "Pu–Se": 3.04}, "neighbours": {"Pu": "4 O at 2.33 Å and 5 Se (4 at 3.04 and 1 at 3.11 Å) [1 more Se at 3.84 Å]", "O": "4 Pu at 2.33 Å", "Se": "5 Pu (4 at 3.04 and 1 at 3.11 Å)"}, "shortest_distances_of_other_pairs_Å": {"Pu–Pu": 3.75}, "lowest_mixture_of_other_formulas": [{"formula": "PuO2", "space_group": "Fm-3m", "share_of_atoms": 0.5, "formation_energy_eV_per_atom": -3.581, "structure_is_from": "the Materials Project"}, {"formula": "PuSe2", "space_group": "P2_1/c", "share_of_atoms": 0.5, "formation_energy_eV_per_atom": -1.661, "structure_is_by_analogy": true}], "energy_above_that_mixture_meV_per_atom": -41}, "structure": {"origin_choice": 2, "cell": {"a": 3.895, "c": 6.953}, "sites": [["Pu", "2c", 0.25, 0.25, 0.1828], ["O", "2a", 0.75, 0.25, 0], ["Se", "2c", 0.25, 0.25, 0.6306]], "relaxed_in": "r²SCAN", "before_relaxation": {"source": "a calculated one from the Alexandria database", "space_group": "P4/nmm", "origin_choice": 2, "cell": {"a": 3.872, "c": 7.045}, "sites": [["Pu", "2c", 0.25, 0.25, 0.1772], ["O", "2a", 0.75, 0.25, 0], ["Se", "2c", 0.25, 0.25, 0.6275]]}}, "notes_on_the_results": {"notes": ["Through its 4 O and 5 Se, Pu shares faces with 4 Pu, edges with 8 Pu, and corners with 4 Pu.", "The formation energy is relative to distorted δ-Pu (not its usual form, antiferromagnetic in r²SCAN, unlike the real metal), O₂ molecules and trigonal Se.", "The relaxed crystal is itself among the listed phases, one built by analogy with a form of NpOSe.", "The magnetic order is undecided, since the lowest states are too close to rank with confidence.", "A distortion to a lower symmetry strains the crystal by up to 0.4% and shifts atoms by up to 0.04 Å, which is averaged out in the structure that is given. Before that averaging, Pu has 4 O (1 at 2.30, 2 at 2.33 and 1 at 2.35 Å).", "The band gap is indirect, from Γ to A. The least direct gap lies at a point near k = (0.05, 0.01, 0.07). r²SCAN puts the filled 5f levels of plutonium too high and the empty ones too low, so the real gap may be much wider than r²SCAN's. Here k is in the reciprocal axes of the conventional cell.", "With spin–orbit coupling it has no gap, as the valence and conduction bands touch."]}, "run_times": {"relaxation_and_ground_state": ["The learned potential PET-OMat, first guess at the structure, which DFT may not use (6 atoms): 10 s on 4 vCPUs (AMD EPYC).", "r²SCAN single point, 17 runs (spin-polarised): from 9 s (6 atoms, 128 k-points, light settings) to 2.3 min (6 atoms, 810 k-points) on 4 vCPUs (AMD EPYC), summing to 6.6 min.", "r²SCAN single point, 9 runs (spin-polarised): from 15 s (12 atoms, 150 k-points, light settings) to 2.0 min (12 atoms, 512 k-points) on 16 vCPUs, summing to 8.8 min.", "r²SCAN relaxation, 10 runs (spin-polarised): from 32 s (6 atoms, 384 k-points, 6 steps) to 5.2 min (12 atoms, 192 k-points, 10 steps) on 16 vCPUs, summing to 24 min.", "r²SCAN single point with band energies, 5 runs (6 atoms, 810 k-points, spin-polarised): from 79 s (bands at 28 k-points) to 1.7 min (bands at 17 k-points) on 16 vCPUs (AMD EPYC), summing to 7.2 min.", "r²SCAN single point with band energies (6 atoms, 280 k-points, bands at 15 k-points, spin-polarised): 1.8 min on 4 vCPUs (AMD EPYC).", "r²SCAN+SOC single point with band energies (6 atoms, 280 k-points, bands at 15 k-points): 1.8 min on 16 vCPUs (AMD EPYC).", "Together these used 12 vCPU-hours."]}}